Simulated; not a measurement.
{"material": "amorphous Si₅₆La₂₉Mg₁₅ oxynitride with 34% N", "family": "silicate, aluminate and oxynitride glasses", "design": {"Al": 0, "Mg": 15, "Sr": 0, "La": 29, "Y": 0, "Sc": 0, "Ta": 0, "Ti": 0, "nitrogen": 34}, "nominal_atomic_percent": {"Si": 22.79, "La": 11.8, "Mg": 6.1, "O": 39.14, "N": 20.16}, "method": "A learned potential (a NEP fitted to r²SCAN) cooled 16 melts of about 400 atoms from 3922 K at 7 K/ps in LAMMPS. Anions were kept from pairing in the melts, and any percentage of N in the name is of the anions. The densities and neighbours are the potential's, at 300 K, over the 16 that stayed amorphous. The mean coordination counts the anions around a cation, which lie within 3.2 Å of La, 2.7 Å of Mg and 2.1 Å of Si, or 0.1 Å more for nitrogen. The neighbours are counted in the same way. The rest are means over small cells, which the potential quenched faster. r²SCAN in the DFT code relaxed the atoms without spin, in a cell whose volume the potential had set, and HSE06 was run on the result. A gap lies between a cell's highest filled and lowest empty levels at Γ, so tail and defect states count. The formation energy is from the elements' crystals and O₂ and N₂ molecules, with no correction. The quench is many orders of magnitude faster than any real melt's, and the glass has no hydrogen or pores, so a deposited film may be denser or lighter. This composition may crystallise, unmix or lose nitrogen when it is really melted.", "check_against_measurements": {"summary": "This method's density was compared with 56 measurements on bulk silicate, aluminate and oxynitride glasses, of which 23 were new after the potential's last refit. It was 4% low on average and 11% low at worst, in the only glass with Ta, and a change between two glasses was off by 3.7% (root mean square). Only one glass had Ti, and every one with nitrogen also had Mg, Sr, Sc, Y or La. The number density is the same quantity over the known mean mass, so it has the same errors. No deposited film was compared, and nor was any gap, formation energy or coordination number.", "properties": {"density": {"bar": "met", "least_change_taken_as_resolved": "8%"}, "number density": {"bar": "met", "least_change_taken_as_resolved": "8%"}}}, "density_g_per_cm3": {"mean": 4.105, "standard_error": 0.012}, "atoms_per_nm3": {"mean": 74.089, "standard_error": 0.211}, "mean_coordination": {"mean": 5.061, "standard_error": 0.009}, "formation_energy_ev_per_atom": {"mean": -2.503, "standard_error": 0.015}, "r2scan_gap_ev": {"mean": 3.201, "standard_error": 0.137}, "hse06_gap_ev": {"mean": 4.159, "standard_error": 0.137}, "each_glass_density_g_per_cm3": [4.064, 4.128, 4.065, 4.11, 4.094, 4.048, 4.195, 4.118, 4.101, 4.079, 4.159, 4.152, 4.024, 4.138, 4.154, 4.046], "neighbours": {"La": {"O": {"number": 5.18, "distance_angstrom": 2.583}, "N": {"number": 2.107, "distance_angstrom": 2.723}}, "Mg": {"O": {"number": 3.432, "distance_angstrom": 2.081}, "N": {"number": 1.289, "distance_angstrom": 2.208}}, "Si": {"O": {"number": 2.071, "distance_angstrom": 1.657}, "N": {"number": 1.928, "distance_angstrom": 1.721}}}, "small_cells": {"asked": 6, "relaxed": 6, "with_hse06": 6, "whose_relaxation_ended_early": 0, "with_crystalline_order": 0}, "run_times": ["a learned potential's quench at 7 K/ps in LAMMPS, 4 melts to a run, 4 runs (398 to 403 atoms): 4,388 to 4,665 s each on 4 vCPUs (AMD EPYC).", "a learned potential's quench of 6 small cells in LAMMPS (81 atoms): 245 s on 4 vCPUs (AMD EPYC).", "r²SCAN relaxation, 6 runs (81 atoms): 33 to 94 s each on 16 vCPUs (AMD EPYC, Intel Xeon).", "r²SCAN single point, 6 runs (81 atoms): 5 to 16 s each on 16 vCPUs (AMD EPYC, Intel Xeon).", "HSE06 single point, 6 runs (81 atoms): 12 to 20 s each on 16 vCPUs (AMD EPYC, Intel Xeon)."]}